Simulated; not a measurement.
{"formula": "CdC2O2N2H6I2", "space_group": "P-1", "property": "Seebeck coefficient against doping and temperature", "of": {"carriers": "electrons"}, "method": {"name": "Boltzmann equation at a constant relaxation time, on HSE06's bands with spin–orbit coupling, as our own script fitted them to its levels and r²SCAN's", "program": "The DFT code and BoltzTraP2 26.3.1", "known_error": "In our only tests with gaps over 1 eV in r²SCAN, on three oxides and TiCoSb, whose gaps reach 2.2 eV, it fell short of all 14 measured coefficients, typically by a third."}, "notes": ["BoltzTraP2 interpolated the bands from 639 k-points that symmetry leaves distinct, and misses further points near the edges by about 1 meV.", "Each mass is that of one parabolic band with as many electrons and the same conductivity or Seebeck coefficient.", "The values without an axis are for grains of all orientations side by side. In so low a symmetry the axes are the conductivity's principal ones, which are found anew at each doping and temperature.", "While one sign of carrier conducts, the coefficient depends on how the relaxation time changes with energy, and not on its length. The second set of values has scattering in proportion to the density of states, which in doped crystals missed measurements by more, nearly always falling short, and sometimes had the wrong sign.", "The highest power factor is sought among the dopings of 10¹⁷ to 10²¹ per cm³ that give the coefficient the carriers' own sign, and leave the Fermi level within 0.5 eV of the gap.", "Doping only moves the Fermi level in the static crystal's bands, which is crude at 10²¹ per cm³. Phonon drag and polarons are left out, and whether the crystal can be so doped or so heated isn't calculated.", "The remaining notes are on the crystal's structure and ground state.", "The gap in r²SCAN+rVV10 is typically 20 to 30% too narrow, by our tests."], "structure": {"cell": {"a": 4.169, "b": 7.424, "c": 8.236, "alpha": 115.99, "beta": 95.72, "gamma": 95.55}, "sites": [["Cd", "1a", 0, 0, 0], ["C", "2i", 0.1669, 0.8, 0.2707], ["O", "2i", 0.0273, 0.9349, 0.2556], ["N", "2i", 0.2216, 0.7854, 0.4244], ["H", "2i", 0.1427, 0.8819, 0.5408], ["H", "2i", 0.2556, 0.6856, 0.1536], ["H", "2i", 0.3272, 0.6688, 0.4252], ["I", "2i", 0.4227, 0.6902, 0.816]], "relaxed_in": "r²SCAN+rVV10", "starting_structure": "a calculated one from the Materials Project"}, "values": {"net_doping_per_cm3": [1e+18, 1e+19, 1e+20, 1e+21], "seebeck_coefficient_microvolt_per_K": {"300 K": [-613, -415, -221, -61], "600 K": [-686, -488, -291, -106], "900 K": [-724, -526, -328, -135]}, "seebeck_coefficient_with_scattering_by_density_of_states_microvolt_per_K": {"300 K": [-583, -385, -195, -51], "600 K": [-665, -467, -272, -105], "900 K": [-712, -514, -318, -133]}, "seebeck_coefficient_by_axis_microvolt_per_K": {"best conducting": {"300 K": [-616, -418, -223, -65], "600 K": [-690, -492, -294, -109], "900 K": [-728, -530, -332, -138]}, "second": {"300 K": [-601, -403, -208, -37], "600 K": [-663, -465, -267, -83], "900 K": [-700, -502, -304, -118]}, "third": {"300 K": [-629, -432, -240, -67], "600 K": [-705, -507, -309, -107], "900 K": [-735, -537, -338, -129]}}, "conductivity_over_relaxation_time_1e18_per_ohm_m_s": {"300 K": [0.023, 0.23, 2.3, 21], "600 K": [0.022, 0.22, 2.2, 21], "900 K": [0.021, 0.21, 2.1, 20]}, "conductivity_over_relaxation_time_by_axis_1e18_per_ohm_m_s": {"best conducting": {"300 K": [0.053, 0.53, 5.3, 51], "600 K": [0.052, 0.52, 5.2, 51], "900 K": [0.051, 0.51, 5.1, 50]}, "second": {"300 K": [0.014, 0.14, 1.3, 9.5], "600 K": [0.011, 0.11, 1.1, 8.5], "900 K": [0.0097, 0.097, 0.95, 8.0]}, "third": {"300 K": [0.0029, 0.029, 0.3, 3.5], "600 K": [0.0033, 0.033, 0.33, 3.5], "900 K": [0.0034, 0.034, 0.34, 3.3]}}, "fermi_level_above_the_conduction_band_bottom_eV": {"300 K": [-0.12, -0.06, 0.0, 0.14], "600 K": [-0.3, -0.18, -0.05, 0.13], "900 K": [-0.48, -0.31, -0.12, 0.12]}, "conductivity_mass_in_electron_masses": {"300 K": [1.2, 1.2, 1.2, 1.3], "600 K": [1.3, 1.3, 1.3, 1.4], "900 K": [1.3, 1.3, 1.3, 1.4]}, "seebeck_mass_in_electron_masses": {"300 K": [2.5, 2.5, 2.5, 2.1], "600 K": [2.2, 2.2, 2.2, 1.9], "900 K": [2.0, 2.0, 2.0, 1.7]}, "highest_power_factor_over_relaxation_time_1e10_W_per_m_K2_s": {"300 K": 13, "600 K": 27, "900 K": 39}, "doping_at_that_power_factor_per_cm3": {"300 K": 2e+20, "600 K": 5e+20, "900 K": 7e+20}, "seebeck_coefficient_at_that_power_factor_microvolt_per_K": {"300 K": -156, "600 K": -164, "900 K": -169}, "gap_of_these_bands_eV": 3.92}, "ground_state": {"method": "r²SCAN+rVV10", "program": "dft", "energy_above_hull_meV_per_atom": 87, "magnetic_order": "none"}, "notes_on_the_results": {"notes": ["The bands are r²SCAN's, corrected by a fit to HSE06's own levels at 56 k-points. Near the edges the fit misses a point that is left out of it by about 4 meV, on average.", "The bands have a gap of 3.92 eV, against a gap of 3.35 eV in r²SCAN with spin–orbit coupling.", "Within 0.3 eV of their bottom, the conduction bands have minima at the zone-boundary point k = (0.5, −0.5, 0.5) (one valley) and at Γ (one valley, 0.03 eV higher). Here k is in the reciprocal axes of the conventional cell. Valleys with a barrier of under 15 meV between them count as one."]}, "run_times": {"this_property": ["r²SCAN single point (15 atoms, 48 k-points): 12 s on 4 vCPUs (AMD EPYC).", "r²SCAN single point (15 atoms, 200 k-points): 10 s on 16 vCPUs (AMD EPYC).", "r²SCAN single point with band energies, 2 runs (15 atoms, 48 k-points): 6 s (bands at 45 k-points) and 15 s (bands at 175 k-points) on 16 vCPUs (AMD EPYC).", "r²SCAN single point with band energies (15 atoms, 48 k-points, bands at 15 k-points): 11 s on 4 vCPUs (AMD EPYC).", "r²SCAN+SOC single point with band energies, 8 runs (15 atoms, 48 k-points): from 10 s (bands at 10 k-points) to 46 s (bands at 153 k-points) on 16 vCPUs, summing to 3.4 min.", "Gaussian-process model of a hybrid's correction to the bands, 3 runs: 2 s each on 4 vCPUs (Intel Xeon), summing to 6 s.", "HSE06+SOC single point with band energies, 2 runs (15 atoms, 16 k-points, light settings): 66 s (bands at 20 k-points) and 77 s (bands at 26 k-points) on 16 vCPUs (AMD EPYC).", "BoltzTraP2, band interpolation and Boltzmann transport (15 atoms, 6 bands, 639 irreducible k-points): 10 s on 4 vCPUs (Intel Xeon).", "BoltzTraP2, band interpolation and search for valleys (15 atoms, 6 bands, 639 irreducible k-points): 7 s on 4 vCPUs (Intel Xeon).", "Together these used 1.7 vCPU-hours."]}}